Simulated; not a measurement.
{"material": "GaN with La on 16.7% of the cation sites, as a (0001) film at -1% biaxial strain", "series": ["GaN with 8 X on cation sites, in a cell of 48 formula units, as a film at -1% strain: the element X changes", "Wurtzites with 8 La on cation sites, in a cell of 48 formula units, as a film at -1% strain: the host changes", "GaN with n La on cation sites, in a cell of 48 formula units, as a film at -1% strain: the number n changes", "GaN with 8 La on cation sites, in a cell of 48 formula units, as a film: the strain changes"], "method": "Plane-wave PAW DFT in our DFT code, with static nuclei, in a neutral periodic cell of 48 formula units, Ga40La8N48. Structures were searched with the learned potential PET-MAD, which also proposed the steps, and relaxed on r²SCAN+rVV10's forces at the k-point (¼, ¼, ¼). Values in r²SCAN, PBEsol and LDA are each relaxed again in that functional, on its own lattice, and HSE06's are single points on the r²SCAN+rVV10 structures. Energies, gaps and charges are taken on four k-points that include Γ, after a search for lower electronic states, which also tries spin in the main method, and in the others if the gap is narrow. A gap is between the last filled and the first empty level there, a defect's included. The smooth cutoff is centred at 570 eV, or 510 eV in HSE06. The film is a bulk cell with no surfaces, whose plane is held at this strain from the same composition's stress-free wurtzite phase (positive is tensile). Its height is free. The cations are in one fixed quasi-random arrangement. Coordinations are Hoppe's effective ones, with their weighted bond lengths. The dopants' and vacancies' sites aren't searched again in the reversed state, so it can differ in energy. Uniform reversal is a climbing elastic band on which the columns of atoms along c are held in step. The atoms are otherwise free. A barrier is its top over the starting state. That top wasn't tested for a second unstable direction, so a lower way may lie beside it. The polarisation is half the charge that a reversal moves along c, by Berry phases. Those phases, and the images' and the reversed state's energies, are at (¼, ¼, ¼). The steepest slope is the field along c at which the band's own path would run downhill throughout. Nothing is relaxed in a field, so it only estimates the intrinsic coercive field. Real films switch by nuclei and moving walls, at lower fields. The free path holds no atoms, and its barrier depends on the cell's size. It was searched with PET-MAD, on which its way between the saddles rests. The other methods have only the saddle that is highest in the main one.", "known_errors": ["The checks against measurements give mean differences, for r²SCAN+rVV10 unless another method is named. Our marks were set beforehand. A value's is in brackets, and changes between compositions or stresses have to be within 50% of their size, with 80% going the right way.", "The polarisation, against the remanent one of AlScN, AlBN, AlYN, AlGdN, GaScN and ZnMgO films: 7% off on 15 values (mark 10%); the changes are 37% off; 6 of 6 go the right way. This met our marks.", "The steepest slope of a uniform reversal's energy against its polarisation, in stress-free cells, against alloy films' coercive fields: 4.0 times as large on 9 values (mark 50%). This missed our marks. In clamped AlScN it's 6 times. Films switch by nuclei and moving walls.", "That slope's relative changes, against those of coercive fields: the changes are 39% off; 12 of 14 go the right way. This met our marks.", "Barriers have no measured values. Other dopants weren't checked, nor the effects of vacancies.", "VASP's r²SCAN+rVV10 differs by 1% on 6 barriers (of 228 meV per formula unit on average).", "In undoped crystals, on 24 barriers (of 409 meV per formula unit on average), the differences from the RPA are 3% for r²SCAN+rVV10, 4% for r²SCAN, 8% for PBEsol, 4% for LDA and 2% for HSE06.", "The free path is searched twice, the second time harder, and the lower sound one is kept. ", "Our DFT code warns that the Berry phases' mesh is coarse, but 2×2×4 k-points changed 7 polarisations by 0.2% at most.", "Another quasi-random arrangement of the dopants changed 12 uniform barriers by 4% on average, and 19 meV per formula unit at most."], "starting_state": {"r²SCAN+rVV10": {"a_A": 3.28, "c_A": 5.37, "c_over_a": 1.637, "mean_u": 0.3769, "least_and_most_buckling_of_a_column_A": [0.19, 0.81], "volume_per_cation_site_A3": 25.01, "by_element": {"Ga": {"coordination": 4.0, "bond_A": 1.957, "bader_charge_e": 1.63}, "La": {"coordination": 4.0, "bond_A": 2.337, "bader_charge_e": 1.84}, "N": {"coordination": 3.5, "bond_A": 1.97, "bader_charge_e": -1.67}}, "mean_stress_in_the_plane_GPa": -3.2}, "gap_eV": {"r²SCAN+rVV10": 1.66, "HSE06": 2.54}}, "uniform_reversal": {"by the layered hexagonal structure": {"motion": "Each buckled layer flattens, and buckles the other way.", "barrier_meV_per_formula_unit": {"r²SCAN+rVV10": 467.2, "r²SCAN": 448.8, "PBEsol": 442.9, "LDA": 467.1, "HSE06": 458.4}, "polarisation_uC_per_cm2": {"r²SCAN+rVV10": 124.6, "r²SCAN": 123.7, "PBEsol": 124.1, "LDA": 126.7}, "steepest_slope_as_a_field_there_and_back_MV_per_cm": {"r²SCAN+rVV10": [45.8, 44.2], "PBEsol": [43.7, 43.0]}, "reversed_state's_energy_meV_per_formula_unit": {"r²SCAN+rVV10": 11.1, "r²SCAN": 10.5, "PBEsol": 9.9, "LDA": 11.0}, "no_field": "In r²SCAN and LDA the band takes another way, or is too irregular for one.", "r²SCAN+rVV10": {"anions'_mean_travel_against_the_cations_A": 1.323, "effective_charge_of_an_anion_over_that_travel_e": -2.94, "images": {"charge_switched_uC_per_cm2": [0.0, 0.8, 5.4, 20.5, 43.9, 69.1, 95.7, 126.0, 159.1, 190.4, 219.6, 244.2, 248.5, 249.1, 249.2], "energy_meV_per_formula_unit": [0.0, 7.9, 43.5, 140.2, 285.0, 397.1, 453.8, 467.8, 449.4, 360.0, 205.0, 48.6, 20.8, 12.9, 11.1], "largest_force_left_eV_per_A": 0.07}}, "top": {"r²SCAN+rVV10": {"a_A": 3.28, "c_A": 5.694, "c_over_a": 1.736, "mean_u": 0.5025, "least_and_most_buckling_of_a_column_A": [-0.05, 0.01], "volume_per_cation_site_A3": 26.52, "by_element": {"Ga": {"coordination": 3.3, "bond_A": 1.893, "bader_charge_e": 1.61}, "La": {"coordination": 3.8, "bond_A": 2.34, "bader_charge_e": 1.87}, "N": {"coordination": 2.9, "bond_A": 1.897, "bader_charge_e": -1.66}}, "mean_stress_in_the_plane_GPa": -6.4}, "gap_eV": {"r²SCAN+rVV10": 1.34, "HSE06": 2.13}}}}, "lowest_free_path_found": {"search": "PET-MAD relaxed 10 paths, towards 1 reversed state. The one that was kept, by its r²SCAN+rVV10 top, began as the route by the layered hexagonal structure, taken by single columns. It has 19 high summits in PET-MAD, of which r²SCAN+rVV10 refined 1.", "barrier_meV_per_formula_unit": {"r²SCAN+rVV10": 78.5, "r²SCAN": 71.7, "PBEsol": 73.5, "LDA": 79.0, "HSE06": 70.0}, "r²SCAN+rVV10": {"barrier_eV_per_cell": 3.77, "barrier_over_the_lowest_uniform_one": 0.17, "columns_at_the_top": {"under a fifth of the way": 4, "on their way": 1, "over four fifths of the way": 19}}, "top": {"r²SCAN+rVV10": {"a_A": 3.28, "c_A": 5.504, "c_over_a": 1.678, "mean_u": 0.5807, "least_and_most_buckling_of_a_column_A": [-0.91, 0.81], "volume_per_cation_site_A3": 25.64, "by_element": {"Ga": {"coordination": 3.9, "bond_A": 1.95, "bader_charge_e": 1.63}, "La": {"coordination": 4.2, "bond_A": 2.37, "bader_charge_e": 1.86}, "N": {"coordination": 3.4, "bond_A": 1.96, "bader_charge_e": -1.67}}, "mean_stress_in_the_plane_GPa": -3.3}, "gap_eV": {"r²SCAN+rVV10": 1.6, "HSE06": 2.45}}}, "changes": {"from": "GaN with La on 16.7% of the cation sites, as a (0001) film at 0% biaxial strain", "the barrier to uniform reversal by the layered hexagonal structure, in meV per formula unit": {"r²SCAN+rVV10": 18.3, "r²SCAN": 14.2, "PBEsol": 19.5, "LDA": 20.3, "HSE06": 14.0, "methods_agree_on_the_sign": "yes"}, "the barrier on the lowest free path found, in meV per formula unit": {"r²SCAN+rVV10": 8.5, "r²SCAN": 10.1, "PBEsol": 9.2, "LDA": 7.8, "HSE06": 12.3, "methods_agree_on_the_sign": "yes"}, "the polarisation that reverses by the layered hexagonal structure, in μC/cm²": {"r²SCAN+rVV10": 4.3, "r²SCAN": 4.1, "PBEsol": 4.3, "LDA": 4.5, "methods_agree_on_the_sign": "yes"}}, "r²SCAN+rVV10_structure_at_the_top_by_the_layered_hexagonal_structure": {"cell_A": [[9.84, 0.0, 0.0], [0.0, 11.362, 0.0], [0.0, 0.0, 11.387]], "fractional_positions": {"Ga": "0.9909 0.0037 0.9355; 0.1613 0.2394 0.9327; 0.9998 0.1701 0.2396; 0.1740 0.4142 0.1422; 0.9984 0.9886 0.5106; 0.1447 0.2488 0.5100; 0.9854 0.1662 0.7204; 0.1617 0.4091 0.7542; 0.9942 0.4921 0.9228; 0.1634 0.7542 0.9504; 0.0150 0.6872 0.1899; 0.1552 0.9418 0.1614; 0.9999 0.4958 0.5328; 0.1524 0.7376 0.4452; 0.9925 0.6682 0.7478; 0.1608 0.9284 0.7583; 0.3360 0.0095 0.9524; 0.5037 0.2545 0.9528; 0.3244 0.1820 0.2234; 0.5275 0.3886 0.1967; 0.4994 0.2515 0.5068; 0.3263 0.1549 0.7124; 0.3445 0.4979 0.9720; 0.4958 0.7481 0.9334; 0.4894 0.9415 0.2154; 0.5074 0.7449 0.4617; 0.5058 0.9176 0.7303; 0.8294 0.2567 0.9817; 0.6658 0.1632 0.2892; 0.6655 0.9853 0.4810; 0.8309 0.2422 0.5006; 0.6654 0.1532 0.6984; 0.8263 0.4138 0.7035; 0.6766 0.5000 0.9595; 0.8377 0.7406 0.9584; 0.8515 0.9214 0.2660; 0.6638 0.5006 0.4850; 0.8418 0.7412 0.4955; 0.6823 0.6747 0.7283; 0.8322 0.9139 0.6985", "La": "0.3314 0.9970 0.4626; 0.4936 0.4272 0.7195; 0.3294 0.6771 0.1880; 0.3050 0.4542 0.3875; 0.3175 0.6970 0.6737; 0.6668 0.9887 0.0135; 0.8871 0.4326 0.2830; 0.6722 0.6771 0.2086", "N": "0.9972 0.0124 0.2148; 0.1565 0.2590 0.2040; 0.9947 0.1511 0.5222; 0.1002 0.3918 0.4480; 0.9903 0.0009 0.7339; 0.1604 0.2421 0.7405; 0.9854 0.1698 0.9406; 0.1671 0.4109 0.9528; 0.0860 0.5388 0.2243; 0.1470 0.7835 0.1287; 0.0067 0.6537 0.5010; 0.1416 0.8933 0.4765; 0.9945 0.4927 0.7349; 0.1392 0.7673 0.7704; 0.9961 0.6555 0.9388; 0.1670 0.9375 0.9470; 0.3196 0.0157 0.2195; 0.4959 0.2410 0.2622; 0.3194 0.1994 0.4877; 0.5101 0.4147 0.4825; 0.3243 0.9906 0.6976; 0.4965 0.2242 0.6983; 0.3372 0.1733 0.9500; 0.5063 0.4178 0.9319; 0.3592 0.4639 0.1603; 0.5043 0.8039 0.1421; 0.3350 0.6798 0.4168; 0.5213 0.8907 0.5318; 0.2873 0.5092 0.7022; 0.5230 0.7488 0.7559; 0.3310 0.6610 0.9531; 0.4791 0.9159 0.9172; 0.6657 0.9947 0.2671; 0.8380 0.2354 0.2909; 0.6585 0.1547 0.4831; 0.8248 0.4179 0.5130; 0.6758 0.9963 0.7295; 0.8209 0.2487 0.6933; 0.6623 0.1900 0.0069; 0.8415 0.4167 0.9753; 0.6782 0.4781 0.1908; 0.8745 0.7579 0.2705; 0.6715 0.6615 0.4580; 0.8343 0.9108 0.4872; 0.6976 0.5178 0.7550; 0.8407 0.7500 0.6854; 0.6690 0.6683 0.9794; 0.8611 0.8970 0.9796"}}, "run_times": ["one route's r²SCAN+rVV10 relaxations and elastic bands in our DFT code, with starts and steps from PET-MAD (96 atoms): 1,316 s on 8 vCPUs (AMD EPYC).", "a search for paths with PET-MAD, and its r²SCAN+rVV10 saddles in our DFT code, 2 runs (96 atoms): 4,966 to 8,761 s each on 8 vCPUs (AMD EPYC, Intel Xeon).", "r²SCAN+rVV10 single points in our DFT code, with a search for lower electronic states and Bader charges (96 atoms): 810 s on 8 vCPUs (Intel Xeon).", "the phases, bands and saddle relaxed again in r²SCAN, in our DFT code, with steps from PET-MAD (96 atoms): 1,768 s on 8 vCPUs (Intel Xeon).", "r²SCAN single points in our DFT code, with a search for lower electronic states (96 atoms): 400 s on 8 vCPUs (Intel Xeon).", "the phases, bands and saddle relaxed again in PBEsol, in our DFT code, with steps from PET-MAD (96 atoms): 534 s on 8 vCPUs (Intel Xeon).", "PBEsol single points in our DFT code, with a search for lower electronic states (96 atoms): 71 s on 8 vCPUs (Intel Xeon).", "the phases, bands and saddle relaxed again in LDA, in our DFT code, with steps from PET-MAD (96 atoms): 2,582 s on 8 vCPUs (Intel Xeon).", "LDA single points in our DFT code, with a search for lower electronic states (96 atoms): 451 s on 8 vCPUs (Intel Xeon).", "HSE06 single points in our DFT code, with a search for lower electronic states (96 atoms): 2,791 s on 16 vCPUs (AMD EPYC).", "r²SCAN+rVV10 single points in our DFT code, with a search for lower electronic states and Berry phases (96 atoms): 455 s on 8 vCPUs (AMD EPYC 9755).", "r²SCAN single points in our DFT code, with a search for lower electronic states and Berry phases (96 atoms): 512 s on 8 vCPUs (Intel Xeon).", "PBEsol single points in our DFT code, with a search for lower electronic states and Berry phases (96 atoms): 168 s on 8 vCPUs (Intel Xeon).", "LDA single points in our DFT code, with a search for lower electronic states and Berry phases (96 atoms): 327 s on 8 vCPUs (Intel Xeon)."]}